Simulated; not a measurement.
{"series": "on bare amorphous InGaZnO₄: HfL₄ dissociates at its bond to L", "what_changes": "the ligand L", "about": "These values are gathered from the members' own records, and the series may have further members that aren't given here. A pair of members is compared in the methods that have both. The methods disagree on it if two put it in opposite orders, each by more than any stated margin, and it's otherwise too close to tell if one is within that margin. Signs are counted likewise. A percentage is null where the mean size is within the margin. Agreement between methods doesn't show that they're right.", "quantities": [{"quantity": "the barrier from the lowest earlier minimum on the surface to the saddle, in eV", "methods_and_checks": ["Plane-wave PAW DFT on slabs in VASP 6.6.1, with no zero-point terms. A learned potential proposed the structures, r²SCAN+rVV10 converged them, and any other method is a single point on those. This sort of step missed our check against measurements. Against 2 measured activation energies of water's and methanol's sticking on Si(001), with zero-point terms added, r²SCAN+rVV10 was off by 0.45 eV on average (123% of their mean size), and too low in each. On the same structures the error was 0.27 eV (74%) in HSE06-D3(BJ), 0.33 eV (92%) in rev-vdW-DF2, 0.15 eV (40%) in RPBE. An apparent activation energy of sticking is only a rough measure of the saddle's energy from the gas. No precursor was checked. These checks, and any counts of repeated searches, are from calculations in our DFT code, another code. On our DFT code's structures for 81 cases, VASP's barriers and energies differed from that code's by a mean 0.016 eV in r²SCAN+rVV10 (1.4% of their mean size), by 0.009 eV or less in HSE06-D3(BJ) and RPBE (under 1%), and by 0.031 eV in rev-vdW-DF2 (3%). In the 38 quickest of 64 cases that were repeated whole, r²SCAN+rVV10's values differed by a median 0.013 eV (1%). But three of those searches ended with another path or site, and had values up to fourfold, or 1.5 eV, apart. RPBE has no dispersion term, so can put a state that dispersion binds, as it does a large adsorbed molecule, far too high. The methods' agreement is therefore also counted without it."], "members": [{"member": "Cl", "note": "It lies at whichever site of one amorphous patch its own search chose, so a difference from another member can be that of their sites.", "r²SCAN+rVV10": 0.52, "HSE06-D3(BJ)": 0.54, "rev-vdW-DF2": 0.47, "RPBE": 0.46}, {"member": "NEtMe", "note": "Its own record lists a doubt. It lies at whichever site of one amorphous patch its own search chose, so a difference from another member can be that of their sites. Its saddle is very loose, or another motion's.", "r²SCAN+rVV10": 0.95, "HSE06-D3(BJ)": 1.02, "rev-vdW-DF2": 0.81, "RPBE": 0.82}, {"member": "NMe₂", "note": "No path was found."}], "agreement": {"margin": 0.03, "all methods but RPBE": {"on_each_member's_sign": {"agree": 2, "disagree": 0}, "on_each_pair's_order": {"agree": 1, "disagree": 0}}, "all methods": {"on_each_member's_sign": {"agree": 2, "disagree": 0}, "on_each_pair's_order": {"agree": 1, "disagree": 0}}, "HSE06-D3(BJ) against r²SCAN+rVV10": {"on_each_member's_sign": {"agree": 2, "disagree": 0}, "on_each_pair's_order": {"agree": 1, "disagree": 0}, "mean_difference": 0.045, "mean_absolute_difference_as_percent_of_the_mean_size": 6.1, "mean_absolute_difference_in_changes_between_members_as_percent_of_their_mean_size": 11.6}, "rev-vdW-DF2 against r²SCAN+rVV10": {"on_each_member's_sign": {"agree": 2, "disagree": 0}, "on_each_pair's_order": {"agree": 1, "disagree": 0}, "mean_difference": -0.095, "mean_absolute_difference_as_percent_of_the_mean_size": 12.9, "mean_absolute_difference_in_changes_between_members_as_percent_of_their_mean_size": 20.9}, "RPBE against r²SCAN+rVV10": {"on_each_member's_sign": {"agree": 2, "disagree": 0}, "on_each_pair's_order": {"agree": 1, "disagree": 0}, "mean_difference": -0.095, "mean_absolute_difference_as_percent_of_the_mean_size": 12.9, "mean_absolute_difference_in_changes_between_members_as_percent_of_their_mean_size": 16.3}}}, {"quantity": "the largest rise on the whole way from the reactants to the products, any desorption included, in eV", "methods_and_checks": ["Plane-wave PAW DFT on slabs in VASP 6.6.1, with no zero-point terms. A learned potential proposed the structures, r²SCAN+rVV10 converged them, and any other method is a single point on those. This sort of step missed our check against measurements. Against 2 measured activation energies of water's and methanol's sticking on Si(001), with zero-point terms added, r²SCAN+rVV10 was off by 0.45 eV on average (123% of their mean size), and too low in each. On the same structures the error was 0.27 eV (74%) in HSE06-D3(BJ), 0.33 eV (92%) in rev-vdW-DF2, 0.15 eV (40%) in RPBE. An apparent activation energy of sticking is only a rough measure of the saddle's energy from the gas. No precursor was checked. These checks, and any counts of repeated searches, are from calculations in our DFT code, another code. On our DFT code's structures for 81 cases, VASP's barriers and energies differed from that code's by a mean 0.016 eV in r²SCAN+rVV10 (1.4% of their mean size), by 0.009 eV or less in HSE06-D3(BJ) and RPBE (under 1%), and by 0.031 eV in rev-vdW-DF2 (3%). In the 38 quickest of 64 cases that were repeated whole, r²SCAN+rVV10's values differed by a median 0.013 eV (1%). But three of those searches ended with another path or site, and had values up to fourfold, or 1.5 eV, apart. RPBE has no dispersion term, so can put a state that dispersion binds, as it does a large adsorbed molecule, far too high. The methods' agreement is therefore also counted without it."], "members": [{"member": "Cl", "note": "It lies at whichever site of one amorphous patch its own search chose, so a difference from another member can be that of their sites.", "r²SCAN+rVV10": 0.52, "HSE06-D3(BJ)": 0.54, "rev-vdW-DF2": 0.47, "RPBE": 0.46}, {"member": "NEtMe", "note": "Its own record lists a doubt. It lies at whichever site of one amorphous patch its own search chose, so a difference from another member can be that of their sites. Its saddle is very loose, or another motion's.", "r²SCAN+rVV10": 0.95, "HSE06-D3(BJ)": 1.02, "rev-vdW-DF2": 0.81, "RPBE": 0.82}, {"member": "NMe₂", "note": "No path was found."}], "agreement": {"margin": 0.03, "all methods but RPBE": {"on_each_member's_sign": {"agree": 2, "disagree": 0}, "on_each_pair's_order": {"agree": 1, "disagree": 0}}, "all methods": {"on_each_member's_sign": {"agree": 2, "disagree": 0}, "on_each_pair's_order": {"agree": 1, "disagree": 0}}, "HSE06-D3(BJ) against r²SCAN+rVV10": {"on_each_member's_sign": {"agree": 2, "disagree": 0}, "on_each_pair's_order": {"agree": 1, "disagree": 0}, "mean_difference": 0.045, "mean_absolute_difference_as_percent_of_the_mean_size": 6.1, "mean_absolute_difference_in_changes_between_members_as_percent_of_their_mean_size": 11.6}, "rev-vdW-DF2 against r²SCAN+rVV10": {"on_each_member's_sign": {"agree": 2, "disagree": 0}, "on_each_pair's_order": {"agree": 1, "disagree": 0}, "mean_difference": -0.095, "mean_absolute_difference_as_percent_of_the_mean_size": 12.9, "mean_absolute_difference_in_changes_between_members_as_percent_of_their_mean_size": 20.9}, "RPBE against r²SCAN+rVV10": {"on_each_member's_sign": {"agree": 2, "disagree": 0}, "on_each_pair's_order": {"agree": 1, "disagree": 0}, "mean_difference": -0.095, "mean_absolute_difference_as_percent_of_the_mean_size": 12.9, "mean_absolute_difference_in_changes_between_members_as_percent_of_their_mean_size": 16.3}}}, {"quantity": "the saddle's energy from the gas, in eV", "methods_and_checks": ["Plane-wave PAW DFT on slabs in VASP 6.6.1, with no zero-point terms. A learned potential proposed the structures, r²SCAN+rVV10 converged them, and any other method is a single point on those. This sort of step missed our check against measurements. Against 2 measured activation energies of water's and methanol's sticking on Si(001), with zero-point terms added, r²SCAN+rVV10 was off by 0.45 eV on average (123% of their mean size), and too low in each. On the same structures the error was 0.27 eV (74%) in HSE06-D3(BJ), 0.33 eV (92%) in rev-vdW-DF2, 0.15 eV (40%) in RPBE. An apparent activation energy of sticking is only a rough measure of the saddle's energy from the gas. No precursor was checked. These checks, and any counts of repeated searches, are from calculations in our DFT code, another code. On our DFT code's structures for 81 cases, VASP's barriers and energies differed from that code's by a mean 0.016 eV in r²SCAN+rVV10 (1.4% of their mean size), by 0.009 eV or less in HSE06-D3(BJ) and RPBE (under 1%), and by 0.031 eV in rev-vdW-DF2 (3%). In the 38 quickest of 64 cases that were repeated whole, r²SCAN+rVV10's values differed by a median 0.013 eV (1%). But three of those searches ended with another path or site, and had values up to fourfold, or 1.5 eV, apart. RPBE has no dispersion term, so can put a state that dispersion binds, as it does a large adsorbed molecule, far too high. The methods' agreement is therefore also counted without it."], "members": [{"member": "Cl", "note": "It lies at whichever site of one amorphous patch its own search chose, so a difference from another member can be that of their sites.", "r²SCAN+rVV10": -3.35, "HSE06-D3(BJ)": -3.34, "rev-vdW-DF2": -2.79, "RPBE": -1.1}, {"member": "NEtMe", "note": "Its own record lists a doubt. It lies at whichever site of one amorphous patch its own search chose, so a difference from another member can be that of their sites. Its saddle is very loose, or another motion's.", "r²SCAN+rVV10": -3.13, "HSE06-D3(BJ)": -3.05, "rev-vdW-DF2": -2.65, "RPBE": 0.08}, {"member": "NMe₂", "note": "No path was found."}], "agreement": {"margin": 0.03, "all methods but RPBE": {"on_each_member's_sign": {"agree": 2, "disagree": 0}, "on_each_pair's_order": {"agree": 1, "disagree": 0}}, "all methods": {"on_each_member's_sign": {"agree": 1, "disagree": 1}, "on_each_pair's_order": {"agree": 1, "disagree": 0}}, "HSE06-D3(BJ) against r²SCAN+rVV10": {"on_each_member's_sign": {"agree": 2, "disagree": 0}, "on_each_pair's_order": {"agree": 1, "disagree": 0}, "mean_difference": 0.045, "mean_absolute_difference_as_percent_of_the_mean_size": 1.4, "mean_absolute_difference_in_changes_between_members_as_percent_of_their_mean_size": 31.8}, "rev-vdW-DF2 against r²SCAN+rVV10": {"on_each_member's_sign": {"agree": 2, "disagree": 0}, "on_each_pair's_order": {"agree": 1, "disagree": 0}, "mean_difference": 0.52, "mean_absolute_difference_as_percent_of_the_mean_size": 16.0, "mean_absolute_difference_in_changes_between_members_as_percent_of_their_mean_size": 36.4}, "RPBE against r²SCAN+rVV10": {"on_each_member's_sign": {"agree": 1, "disagree": 1}, "on_each_pair's_order": {"agree": 1, "disagree": 0}, "mean_difference": 2.73, "mean_absolute_difference_as_percent_of_the_mean_size": 84.3, "mean_absolute_difference_in_changes_between_members_as_percent_of_their_mean_size": 436.4}}}, {"quantity": "the adsorption energy, in eV", "methods_and_checks": ["Plane-wave PAW DFT on slabs in VASP 6.6.1, with no zero-point terms. A learned potential proposed the structures, r²SCAN+rVV10 converged them, and any other method is a single point on those. This sort of step missed our check against measurements. Against 2 measured activation energies of water's and methanol's sticking on Si(001), with zero-point terms added, r²SCAN+rVV10 was off by 0.45 eV on average (123% of their mean size), and too low in each. On the same structures the error was 0.27 eV (74%) in HSE06-D3(BJ), 0.33 eV (92%) in rev-vdW-DF2, 0.15 eV (40%) in RPBE. An apparent activation energy of sticking is only a rough measure of the saddle's energy from the gas. No precursor was checked. These checks, and any counts of repeated searches, are from calculations in our DFT code, another code. On our DFT code's structures for 81 cases, VASP's barriers and energies differed from that code's by a mean 0.016 eV in r²SCAN+rVV10 (1.4% of their mean size), by 0.009 eV or less in HSE06-D3(BJ) and RPBE (under 1%), and by 0.031 eV in rev-vdW-DF2 (3%). In the 38 quickest of 64 cases that were repeated whole, r²SCAN+rVV10's values differed by a median 0.013 eV (1%). But three of those searches ended with another path or site, and had values up to fourfold, or 1.5 eV, apart. RPBE has no dispersion term, so can put a state that dispersion binds, as it does a large adsorbed molecule, far too high. The methods' agreement is therefore also counted without it."], "members": [{"member": "Cl", "note": "It lies at whichever site of one amorphous patch its own search chose, so a difference from another member can be that of their sites.", "r²SCAN+rVV10": -3.87, "HSE06-D3(BJ)": -3.88, "rev-vdW-DF2": -3.27, "RPBE": -1.56}, {"member": "NEtMe", "note": "Its own record lists a doubt. In its adsorbed state a bond of the surface's own has already changed. It lies at whichever site of one amorphous patch its own search chose, so a difference from another member can be that of their sites.", "r²SCAN+rVV10": -4.07, "HSE06-D3(BJ)": -4.07, "rev-vdW-DF2": -3.46, "RPBE": -0.74}, {"member": "NMe₂", "note": "Its own record lists a doubt. It lies at whichever site of one amorphous patch its own search chose, so a difference from another member can be that of their sites.", "r²SCAN+rVV10": -4.49, "HSE06-D3(BJ)": -4.25, "rev-vdW-DF2": -3.69, "RPBE": -0.47}], "agreement": {"margin": 0.03, "all methods but RPBE": {"on_each_member's_sign": {"agree": 3, "disagree": 0}, "on_each_pair's_order": {"agree": 3, "disagree": 0}}, "all methods": {"on_each_member's_sign": {"agree": 3, "disagree": 0}, "on_each_pair's_order": {"agree": 0, "disagree": 3}}, "HSE06-D3(BJ) against r²SCAN+rVV10": {"on_each_member's_sign": {"agree": 3, "disagree": 0}, "on_each_pair's_order": {"agree": 3, "disagree": 0}, "mean_difference": 0.0767, "mean_absolute_difference_as_percent_of_the_mean_size": 2.0, "mean_absolute_difference_in_changes_between_members_as_percent_of_their_mean_size": 40.3}, "rev-vdW-DF2 against r²SCAN+rVV10": {"on_each_member's_sign": {"agree": 3, "disagree": 0}, "on_each_pair's_order": {"agree": 3, "disagree": 0}, "mean_difference": 0.67, "mean_absolute_difference_as_percent_of_the_mean_size": 16.2, "mean_absolute_difference_in_changes_between_members_as_percent_of_their_mean_size": 32.3}, "RPBE against r²SCAN+rVV10": {"on_each_member's_sign": {"agree": 3, "disagree": 0}, "on_each_pair's_order": {"agree": 0, "disagree": 3}, "mean_difference": 3.22, "mean_absolute_difference_as_percent_of_the_mean_size": 77.7, "mean_absolute_difference_in_changes_between_members_as_percent_of_their_mean_size": 275.8}}}, {"quantity": "the reaction energy, in eV", "methods_and_checks": ["Plane-wave PAW DFT on slabs in VASP 6.6.1, with no zero-point terms. A learned potential proposed the structures, r²SCAN+rVV10 converged them, and any other method is a single point on those. This sort of step missed our check against measurements. Against 2 measured activation energies of water's and methanol's sticking on Si(001), with zero-point terms added, r²SCAN+rVV10 was off by 0.45 eV on average (123% of their mean size), and too low in each. On the same structures the error was 0.27 eV (74%) in HSE06-D3(BJ), 0.33 eV (92%) in rev-vdW-DF2, 0.15 eV (40%) in RPBE. An apparent activation energy of sticking is only a rough measure of the saddle's energy from the gas. No precursor was checked. These checks, and any counts of repeated searches, are from calculations in our DFT code, another code. On our DFT code's structures for 81 cases, VASP's barriers and energies differed from that code's by a mean 0.016 eV in r²SCAN+rVV10 (1.4% of their mean size), by 0.009 eV or less in HSE06-D3(BJ) and RPBE (under 1%), and by 0.031 eV in rev-vdW-DF2 (3%). In the 38 quickest of 64 cases that were repeated whole, r²SCAN+rVV10's values differed by a median 0.013 eV (1%). But three of those searches ended with another path or site, and had values up to fourfold, or 1.5 eV, apart. RPBE has no dispersion term, so can put a state that dispersion binds, as it does a large adsorbed molecule, far too high. The methods' agreement is therefore also counted without it."], "members": [{"member": "Cl", "note": "It lies at whichever site of one amorphous patch its own search chose, so a difference from another member can be that of their sites.", "r²SCAN+rVV10": -4.15, "HSE06-D3(BJ)": -4.32, "rev-vdW-DF2": -3.59, "RPBE": -2.23}, {"member": "NEtMe", "note": "Its own record lists a doubt. It lies at whichever site of one amorphous patch its own search chose, so a difference from another member can be that of their sites.", "r²SCAN+rVV10": -4.65, "HSE06-D3(BJ)": -4.67, "rev-vdW-DF2": -4.0, "RPBE": -0.92}, {"member": "NMe₂", "note": "Its own record lists a doubt. In RPBE another of its products lies lower. It lies at whichever site of one amorphous patch its own search chose, so a difference from another member can be that of their sites.", "r²SCAN+rVV10": -4.73, "HSE06-D3(BJ)": -4.47, "rev-vdW-DF2": -4.08, "RPBE": -1.19}], "agreement": {"margin": 0.03, "all methods but RPBE": {"on_each_member's_sign": {"agree": 3, "disagree": 0}, "on_each_pair's_order": {"agree": 2, "disagree": 1}}, "all methods": {"on_each_member's_sign": {"agree": 3, "disagree": 0}, "on_each_pair's_order": {"agree": 0, "disagree": 3}}, "HSE06-D3(BJ) against r²SCAN+rVV10": {"on_each_member's_sign": {"agree": 3, "disagree": 0}, "on_each_pair's_order": {"agree": 2, "disagree": 1}, "mean_difference": 0.0233, "mean_absolute_difference_as_percent_of_the_mean_size": 3.3, "mean_absolute_difference_in_changes_between_members_as_percent_of_their_mean_size": 74.1}, "rev-vdW-DF2 against r²SCAN+rVV10": {"on_each_member's_sign": {"agree": 3, "disagree": 0}, "on_each_pair's_order": {"agree": 3, "disagree": 0}, "mean_difference": 0.62, "mean_absolute_difference_as_percent_of_the_mean_size": 13.7, "mean_absolute_difference_in_changes_between_members_as_percent_of_their_mean_size": 15.5}, "RPBE against r²SCAN+rVV10": {"on_each_member's_sign": {"agree": 3, "disagree": 0}, "on_each_pair's_order": {"agree": 1, "disagree": 2}, "mean_difference": 3.06, "mean_absolute_difference_as_percent_of_the_mean_size": 67.9, "mean_absolute_difference_in_changes_between_members_as_percent_of_their_mean_size": 312.1}}}]}